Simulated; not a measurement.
{"formula": "Na3Sc2InSe6", "space_group": "C2/m", "property": "effective masses", "method": {"name": "r²SCAN without spin–orbit coupling or phonons, as the bare bands' conductivity masses, averaged over each edge's carriers at 300 K", "program": "The DFT code and BoltzTraP2 26.3.1", "known_error": "In our tests against HSE06 with spin–orbit coupling, r²SCAN's mean masses were 8% off for the electrons of 12 semiconductors and 13% off for the holes of nine, which were mostly too light."}, "notes": ["A carrier's mass is the harmonic mean over directions.", "The distance to the next band is the least at one k-point, among the states within 0.1 eV of the edge.", "Spin–orbit coupling on its heavy atoms can change the masses markedly.", "Spin–orbit coupling splits a degenerate valence top, and can make the holes' density-of-states mass lighter.", "Coordinates of k are in the reciprocal axes of the conventional cell.", "The remaining notes are on the crystal's structure and ground state.", "The gap in r²SCAN is typically 20 to 30% too narrow, by our tests."], "values": {"electron_mass_mₑ": 0.71, "electron_masses_by_direction_mₑ": {"at 2° from a": 0.49, "along b": 0.5, "at 2° from the normal to the ab plane": 6.5}, "electron_density_of_states_mass_mₑ": 1.6, "effective_density_of_conduction_states_at_300_K_per_cm3": 5.1e+19, "conduction_bottom_at": "near k = (0.33, 1, −0.35)", "distance_to_the_next_conduction_band_eV": 0.76, "hole_mass_mₑ": 0.9, "hole_masses_by_direction_mₑ": {"along b": 0.64, "along a": 0.64, "normal to the ab plane": 5.1}, "hole_density_of_states_mass_mₑ": 1.9, "effective_density_of_valence_states_at_300_K_per_cm3": 6.5e+19, "valence_top_at": "Γ", "distance_to_the_next_valence_band_eV": 0.0}, "structure": {"cell": {"a": 6.85, "b": 11.864, "c": 7.276, "beta": 108.28}, "sites": [["Na", "2a", 0, 0, 0], ["Na", "4g", 0, 0.3354, 0], ["Sc", "4h", 0, 0.167, 0.5], ["In", "2d", 0, 0.5, 0.5], ["Se", "4i", 0.2362, 0, 0.7207], ["Se", "8j", 0.2424, 0.3314, 0.7211]], "relaxed_in": "r²SCAN", "starting_structure": "a calculated one from the Alexandria database"}, "ground_state": {"method": "r²SCAN", "program": "dft", "energy_above_hull_meV_per_atom": 16, "magnetic_order": "none"}, "notes_on_the_results": {"notes": ["Two bands meet at the valence top, to within 5 meV."]}, "run_times": {"this_property": ["r²SCAN single point with band energies, 6 runs (12 atoms, 32 k-points): from 10 s (bands at 63 k-points) to 30 s (bands at 320 k-points) on 16 vCPUs (Intel Xeon), summing to 2.1 min.", "r²SCAN single point with band energies (12 atoms, 32 k-points, bands at 1 k-point): 9 s on 4 vCPUs (Intel Xeon).", "BoltzTraP2, band interpolation and Boltzmann transport (12 atoms, 4 bands, 698 irreducible k-points): 23 s on 4 vCPUs (Intel Xeon).", "Together these used 35 vCPU-minutes."]}}